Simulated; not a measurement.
{"formula": "La2AuO4", "space_group": "Cmce", "property": "electric field gradients and quadrupole couplings", "method": {"name": "r²SCAN", "program": "dft", "known_error": "These runs use's own PAW data, which differ from the ground state's."}, "notes": ["The gradients are for atoms at rest. Vzz is the tensor's principal value of largest size. A coupling is the size of eQVzz/h, for the isotope's tabulated quadrupole moment Q (Stone, IAEA, INDC(NDS)-0833, 2021). A site's number counts its element's sites in the structure's order.", "Spin–orbit coupling is left out, which can move the gradients at and beside Au. In our tests it moved some heavy elements' by next to nothing, and Bi's in Bi₂Se₃ by over half."], "caution": "Some of these results are doubtful; see the notes after them.", "values": {"sites": {"La": {"Vzz_1e21_V_per_m2": 7.18, "asymmetry": 0.93, "isotope": "139La", "quadrupole_coupling_size_MHz": 35.8, "highest_NQR_line_MHz": 6.95}, "Au": {"Vzz_1e21_V_per_m2": 31.8, "asymmetry": 0.01, "Vzz_axis": "along a", "isotope": "197Au", "quadrupole_coupling_size_MHz": 421, "highest_NQR_line_MHz": 210}, "O1": {"Vzz_1e21_V_per_m2": 0.3, "asymmetry": 0.05, "isotope": "17O", "quadrupole_coupling_size_MHz": 0.188, "highest_NQR_line_MHz": 0.056}, "O2": {"Vzz_1e21_V_per_m2": 16.7, "asymmetry": 0.04, "isotope": "17O", "quadrupole_coupling_size_MHz": 10.4, "highest_NQR_line_MHz": 3.11}}}, "structure": {"cell": {"a": 12.644, "b": 5.9, "c": 5.897}, "sites": [["La", "8d", 0.3454, 0, 0], ["Au", "4a", 0, 0, 0], ["O", "8e", 0.25, 0.2412, 0.25], ["O", "8f", 0, 0.203, 0.7032]], "relaxed_in": "r²SCAN", "starting_structure": "a calculated one from the Alexandria database"}, "ground_state": {"method": "r²SCAN", "program": "dft", "energy_above_hull_meV_per_atom": 81, "magnetic_order": "none"}, "notes_on_the_results": {"notes": ["By Löwdin's projections in the DFT code, Au's d orbitals hold 9.31 electrons, and dxy + dx²−y² − (dxz + dyz)/2 − dz² is −0.32, with z along the axis of Vzz. These counts move charge from anions to cations, so they compare only between sites with like neighbours, and to about 0.03 electron. A positive imbalance makes Vzz more positive, but uneven p orbitals, which aren't counted, often outweigh it.", "The gradient at Au is less sure than the known error says. Those of linear gold(I) were 11 to 38% too small, and those of square-planar gold(III) up to 1.9 mm/s off, most of all where the measured one is near zero.", "At La, O1 and O2, a coarser mesh of k-points may change the gradient by up to a quarter, or by 0.04 × 10²¹ V/m² where it is small.", "Where the asymmetry is near 1, Vzz's sign and axis say little."]}, "run_times": {"this_property": ["r²SCAN single point with electric field gradients (14 atoms, 896 k-points): 2.0 min on 4 vCPUs (Intel Xeon).", "r²SCAN single point with electric field gradients on a coarser k-mesh as a check (14 atoms, 420 k-points): 48 s on 4 vCPUs (Intel Xeon).", "r²SCAN single point (14 atoms, 420 k-points): 12 s on 16 vCPUs (AMD EPYC).", "Together these used 15 vCPU-minutes."]}}